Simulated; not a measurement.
{"formula": "RhGa", "space_group": "Pm-3m", "property": "an error bar on a formation energy", "method": {"name": "BEEF-vdW's ensemble, starting from the crystal as relaxed in r²SCAN", "program": "VASP 6.6.1", "settings": {"compare": "elements"}, "run_in": "BEEF-vdW", "as_run": ["Energies in BEEF-vdW, by VASP. Each spread is one standard deviation over its ensemble of functionals, with the structures and densities held.", "The crystal was relaxed again in BEEF-vdW, without spin, as its ground state had no moments, and its volume grew by 5.1%."], "by_quantity": ["formation energy: BEEF-vdW, with its ensemble's spread"], "in_general": "The crystal, its elements and competing phases are relaxed in BEEF-vdW, a trained functional with an ensemble of variants (Wellendorff et al., 2012). Of our 124 nonmagnetic compounds, 65% had a measured enthalpy within one spread. BEEF-vdW's formation enthalpies were 0.18 eV per atom too shallow for insulators, 0.12 for carbides, nitrides and borides, and about right for intermetallics. The spread misses errors that all variants share, as in NiO. VASP gives the energies, their parts, forces and stresses, and ASE makes the ensemble's members from the parts. Our own scripts step the structures to their minima, take differences between phases, and work out the members' spread and shares."}, "notes": ["Energies in BEEF-vdW, by VASP. Each spread is one standard deviation over its ensemble of functionals, with the structures and densities held.", "It wasn't set against any competing phase."], "structure": {"cell": {"a": 3.003}, "sites": [["Rh", "1a", 0, 0, 0], ["Ga", "1b", 0.5, 0.5, 0.5]], "relaxed_in": "r²SCAN", "starting_structure": "a measured one from the Crystallography Open Database"}, "values": {"formation_energy_in_BEEF-vdW_in_eV_per_atom": -0.655, "spread_of_the_formation_energy_over_BEEF-vdW's_ensemble_in_eV_per_atom": 0.131}, "notes_on_the_results": {"notes": ["The crystal was relaxed again in BEEF-vdW, without spin, as its ground state had no moments, and its volume grew by 5.1%.", "Formation energy: −0.655 eV per atom, with a spread of 0.131, from fcc Rh (space group Fm-3m) and α-Ga (space group Cmce)."], "on_the_method": {"uncertainty_of_the_calculation": {"formation energy": "0.13 eV per atom"}}}, "run_times": {"this_calculation": ["VASP, BEEF-vdW single point (2 atoms, 256 k-points, light settings): 40 s on 16 vCPUs (AMD EPYC).", "The learned potential PET-OMat, finite-difference Hessian to precondition DFT's relaxation, 2 runs (2 atoms): 7 to 8 s each on 4 vCPUs (Intel Xeon).", "VASP, BEEF-vdW relaxation, 2 runs (2 atoms): 41 s (13×13×13 k-mesh, 4 steps) and 69 s (4,000 k-points, 3 steps) on 16 vCPUs.", "VASP, BEEF-vdW single point with its error ensemble, 3 runs: from 19 s (2 atoms, 4,000 k-points) to 2.6 min (4 atoms, 1,440 k-points) on 16 vCPUs, summing to 3.4 min.", "Together these used 95 vCPU-minutes."]}}